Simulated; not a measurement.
{"fragment": "TiCl4", "formula": "TiCl4", "face": "C49-TiSi₂(021)", "about": "Part of a network of reactions for the thermal atomic layer deposition of TiSi2 on itself. The slab was cut from the crystal at rev-vdW-DF2's lattice (a = 3.537, b = 13.585, c = 3.572 Å), and is 8.6 Å thick, with its lowest 56% of atoms held and Si outermost. In rev-vdW-DF2 it had the lowest surface energy, by only 0.1%, of 34 endings of 9 low-index faces that aren't polar, each in its smallest cell, at chemical potentials midway between those of the film's equilibria with its two neighbouring solids. In rev-vdW-DF2's tests of this slab with Cl, CO and an adatom, a finer k-mesh than the energies' moved an energy of adsorption by up to 0.010 eV (0.7%), a wider cell (where the site was the same) by 0.01 eV (0.8%), and more held layers by 0.04 eV (3.3%), where the percentages are of those energies' mean size. By rev-vdW-DF2's static energies this ending would take up more Si even at the film's Si-poor limit, so a lone fragment here binds to a face that would probably be partly covered. The solid TiSi2 of a cycle's reactions is the usual form, against which this one's static energy is -0.015 eV an atom in rev-vdW-DF2. The film is taken to be this form of the crystal, though it may grow in another, or be amorphous.", "method": "Plane-wave PAW DFT. rev-vdW-DF2 made the structures and vibrations, from starts that learned potentials proposed, and r²SCAN+rVV10, optB88-vdW and RPBE are single points on those structures. optB88-vdW is close kin to rev-vdW-DF2, so their agreement shows little, and RPBE has no dispersion, so it binds large fragments too weakly. A star marks what is adsorbed. Each fragment is alone in its cell on a clean face, where a film that grows is crowded and rough. Energies are electronic, with no zero-point energy unless they say so. The slab is Ti30Si60, with its lowest 50 atoms held, in a cell of 1.36 nm² by 27.5 Å, with a dipole correction. Its k-mesh is 2×2 shifted for structures and 3×3 for energies, which are extrapolated from a Gaussian smearing of 0.2 eV. Each energy had a search for lower electronic states. rev-vdW-DF2's also tested for a magnet, and the other methods have spin only where it found one. Free molecules and solids were relaxed in rev-vdW-DF2 too, in cells and meshes of their own, and each method has one cutoff for them and the slab. Atoms count as bonded within 1.22 times the sum of their covalent radii plus 0.1 Å, and hollows of different stacking aren't told apart. Wavenumbers are with the slab held still, so by the reduced mass the stretch of a bond to one of its atoms is too low, by up to about half where that atom is much the lighter.", "search": "The learned potential PET-MAD relaxed 112 starts, which were made by bringing the free molecule down onto the face, so a form that lies behind a barrier isn't among them. It then tried 96 changes to the lowest. Another learned potential relaxed 144 more starts. DFT relaxed 5 of the proposed structures. Its metal stayed off the slab. ", "known_errors": ["Against 9 binding energies of H, O and small molecules on Ru, Rh and Ir, derived from measurements, the mean absolute error was 0.33 eV (29% of the mean size) in rev-vdW-DF2, 0.49 (43%) in r²SCAN+rVV10, 0.33 (29%) in optB88-vdW and 0.29 (25%) in RPBE. In rev-vdW-DF2, all of them were too strong. RPBE's error is mostly that of NH₃ and two alkanes, which it binds too weakly or not at all. In rev-vdW-DF2, 7 differences between them of over 0.2 eV (0.61 on average) were 25% off, and 100% had the right sign. So rev-vdW-DF2 missed our pass mark (0.2 eV and 25%, with differences under 50% off and 85% right in sign). Trends between faces are barely tested. No measured case had a halogen, a precursor or a large ligand, or was on Mo or a compound.", "In all 26 whole reactions that were checked against tabulated enthalpies (of metal halides, carbonyls and RuO₄), all four methods put the way from the gaseous precursor to the film too far uphill, by a mean 1.6 to 1.9 eV a molecule (47% to 57% of the mean size). Their spread doesn't show this error, and how it's shared among the steps is unknown.", "A random 75 early fragments were searched again, about three times as hard and from another seed. In rev-vdW-DF2 that found a state over 0.1 eV lower (3% of a mean formation energy) in 6 of them, by at most 0.8 eV. The larger ones among them had had about 50 to 65 starts on PET-MAD, where later ones have 112."], "adsorption_energy_eV": {"reaction": "TiCl4(g) → TiCl4*", "rev-vdW-DF2": -0.44, "r²SCAN+rVV10": -0.45, "optB88-vdW": -0.56, "RPBE": 0.24, "range": "0.80 eV, 189% of their mean size (0.12 eV without RPBE)", "signs": "differ, but only by RPBE's"}, "formation_energy_eV": {"reaction": "Ti(solid) + 4 HCl(g) → TiCl4* + 2 H2(g)", "rev-vdW-DF2": -5.24, "r²SCAN+rVV10": -5.49, "optB88-vdW": -5.62, "RPBE": -4.43, "range": "1.19 eV, 23% of their mean size (0.38 eV without RPBE)", "signs": "agree"}, "desorption": {"about": "Whole, by detailed balance with an ideal gas, assuming that every collision sticks with no barrier, on 15 sites a nm². It may react sooner. The adsorbate's atoms vibrate harmonically on a rigid slab, with imaginary modes and those under 50 cm⁻¹ raised to that, which understates the entropy of what is loosely bound.", "°C": [200, 300, 400], "rev-vdW-DF2_zero_point_change_on_adsorbing_eV": 0.01, "free_energy_of_adsorption_at_10_Pa_eV": {"rev-vdW-DF2": [0.74, 0.97, 1.19], "r²SCAN+rVV10": [0.73, 0.95, 1.18], "optB88-vdW": [0.62, 0.85, 1.07]}, "log10_rate_constant_per_s": {"rev-vdW-DF2": [11.6, 12.2, 12.6], "r²SCAN+rVV10": [11.5, 12.1, 12.5], "optB88-vdW": [10.3, 11.2, 11.7], "range": [1.3, 1.0, 0.9]}, "unbound_at_this_structure_or_too_weakly_bound_for_a_rate_in": ["RPBE"]}, "in_rev-vdW-DF2": {"bonded": "no bond to the slab", "bonds_to_the_slab_Å": "none, and the nearest contact is 3.73 Å", "own_bonds_Å": {"Ti1–Cl2": 2.19, "Ti1–Cl3": 2.19, "Ti1–Cl4": 2.18, "Ti1–Cl5": 2.19}, "bader_charge_e": -0.14, "bader_charges_e": {"Ti1": 1.9, "Cl2": -0.52, "Cl3": -0.52, "Cl4": -0.48, "Cl5": -0.52}, "work_function_eV": {"clean": 4.95, "with_it": 5.1}, "largest_move_of_a_slab_atom_Å": 0.03, "wavenumbers_cm-1": "11 11 14 28 34 35 105 106 110 129 130 348 465 469 476", "structure_Å": "Ti1 0.00 0.00 3.61; Cl2 -2.01 0.43 2.85; Cl3 1.40 1.60 3.06; Cl4 -0.10 -0.12 5.79; Cl5 0.69 -1.94 2.85"}, "run_times": ["a search for a fragment's poses with the learned potential PET-MAD (95 atoms): 614 s on 16 vCPUs (Intel Xeon).", "relaxations with a learned potential, and not DFT (95 atoms): 11 s on one shared H100.", "rev-vdW-DF2 relaxation of a slab, 6 runs (90 to 95 atoms): 52 to 828 s each on 16 vCPUs (AMD EPYC, Intel Xeon).", "rev-vdW-DF2 single point on a slab, with a search for lower electronic states, 3 runs (90 to 95 atoms): 22 to 401 s each on 16 vCPUs (AMD EPYC, Intel Xeon).", "r²SCAN+rVV10 single point on a slab, with a search for lower electronic states, 2 runs (90 to 95 atoms): 124 to 226 s each on 16 vCPUs (AMD EPYC, Intel Xeon).", "optB88-vdW single point on a slab, with a search for lower electronic states, 2 runs (90 to 95 atoms): 50 to 68 s each on 16 vCPUs (AMD EPYC, Intel Xeon).", "RPBE single point on a slab, with a search for lower electronic states, 2 runs (90 to 95 atoms): 38 to 107 s each on 16 vCPUs (AMD EPYC, Intel Xeon).", "rev-vdW-DF2 force constants of an adsorbate by finite differences in the DFT code (95 atoms): 598 s on 16 vCPUs (Intel Xeon)."]}